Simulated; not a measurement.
{"fragment": "CH2CHCHCHCHCHCC", "formula": "C8H7", "face": "Cu(111)", "about": "Part of a network of reactions for the thermal atomic layer deposition of Cu on itself. The slab was cut from the crystal at rev-vdW-DF2's lattice (a = 3.608 Å), and is 6.2 Å thick, with its lowest 50% of atoms held. In rev-vdW-DF2's tests of this slab with Cl, CO and an adatom, a finer k-mesh than the energies' moved an energy of adsorption by up to 0.02 eV (1.4%), a wider cell (where the site was the same) by 0.03 eV (2.2%), and more held layers by 0.04 eV (3.0%), where the percentages are of those energies' mean size.", "method": "Plane-wave PAW DFT. rev-vdW-DF2 made the structures and vibrations, from starts that learned potentials proposed, and r²SCAN+rVV10, optB88-vdW and RPBE are single points on those structures. optB88-vdW is close kin to rev-vdW-DF2, so their agreement shows little, and RPBE has no dispersion, so it binds large fragments too weakly. A star marks what is adsorbed. Each fragment is alone in its cell on a clean face, where a film that grows is crowded and rough. Energies are electronic, with no zero-point energy unless they say so. The slab is Cu64, with its lowest 32 atoms held, in a cell of 0.90 nm² by 22.5 Å, with a dipole correction. Its k-mesh is 2×2 shifted for structures and 4×4 shifted for energies, which are extrapolated from a Gaussian smearing of 0.2 eV. Each energy had a search for lower electronic states. rev-vdW-DF2's also tested for a magnet, and the other methods have spin only where it found one. Free molecules and solids were relaxed in rev-vdW-DF2 too, in cells and meshes of their own, and each method has one cutoff for them and the slab. Atoms count as bonded within 1.22 times the sum of their covalent radii plus 0.1 Å, and hollows of different stacking aren't told apart. Wavenumbers are with the slab held still, so by the reduced mass the stretch of a bond to one of its atoms is too low, by up to about half where that atom is much the lighter.", "search": "The learned potential PET-MAD relaxed 112 starts, which were made by docking it at random sites. It then tried 96 changes to the lowest. Another learned potential relaxed 144 more starts. DFT relaxed 5 of the proposed structures.", "known_errors": ["Against 9 binding energies of H, O and small molecules on Ru, Rh and Ir, derived from measurements, the mean absolute error was 0.33 eV (29% of the mean size) in rev-vdW-DF2, 0.49 (43%) in r²SCAN+rVV10, 0.33 (29%) in optB88-vdW and 0.29 (25%) in RPBE. In rev-vdW-DF2, all of them were too strong. RPBE's error is mostly that of NH₃ and two alkanes, which it binds too weakly or not at all. In rev-vdW-DF2, 7 differences between them of over 0.2 eV (0.61 on average) were 25% off, and 100% had the right sign. So rev-vdW-DF2 missed our pass mark (0.2 eV and 25%, with differences under 50% off and 85% right in sign). Trends between faces are barely tested. No measured case had a halogen, a precursor or a large ligand, or was on Mo or a compound.", "A random 75 early fragments were searched again, about three times as hard and from another seed. In rev-vdW-DF2 that found a state over 0.1 eV lower (3% of a mean formation energy) in 6 of them, by at most 0.8 eV. The larger ones among them had had about 50 to 65 starts on PET-MAD, where later ones have 112."], "first_starts_that_became_something_else_on_PET-MAD": {"cyclo[C(C)CH2CHCHCHCHCH]*": 2, "cyclo[CCCH(CHCH2)CHCHCH]*": 2, "cyclo[C(C)CH(CH2)CHCHCHCH]*": 1, "cyclo[CCCH2CHCHCHCHCH]*": 1, "others": 1}, "formation_energy_eV": {"reaction": "8 CH4(g) → CH2CHCHCHCHCHCC* + 12.5 H2(g)", "rev-vdW-DF2": 10.34, "r²SCAN+rVV10": 11.07, "optB88-vdW": 10.2, "RPBE": 12.86, "range": "2.66 eV, 24% of their mean size (0.87 eV without RPBE)", "signs": "agree"}, "in_rev-vdW-DF2": {"bonded": "C to 3 Cu; C to 1 Cu (×3)", "bonds_to_the_slab_Å": {"C1–Cu(s)": [1.95, 2.05, 2.07], "C9–Cu(s)": [2.25], "C11–Cu(s)": [2.33], "C13–Cu(s)": [2.16]}, "own_bonds_Å": {"C1–C2": 1.27, "C2–C3": 1.38, "C3–C5": 1.39, "C5–C7": 1.42, "C7–C9": 1.41, "C9–C11": 1.44, "C11–C13": 1.4}, "bader_charge_e": -0.71, "bader_charges_e": {"C1": -0.33, "C2": -0.35, "C3": 0.05, "C5": -0.0, "C7": -0.04, "C9": -0.1, "C11": -0.07, "C13": -0.14}, "work_function_eV": {"clean": 5.02, "with_it": 4.13}, "d_band_centre_of_the_bonded_atoms_when_clean_eV": -2.44, "largest_move_of_a_slab_atom_Å": 0.15, "wavenumbers_cm-1": "57 60 76 133 145 202 217 243 267 294 336 370 381 445 472 501 681 692 746 800 819 855 893 933 933 949 1060 1158 1177 1204 1241 1246 1370 1395 1445 1467 1504 1846 2996 3019 3025 3031 3037 3064 3121", "poses_and_their_eV_above_it_on_the_structures_mesh": [["C to 3 Cu; C to 1 Cu (×3)", 0.0], ["C to 3 Cu; C to 1 Cu (×3)", 0.04], ["C to 3 Cu; C to 1 Cu (×5)", 0.06], ["C to 3 Cu; C to 1 Cu (×6)", 0.09], ["C to 3 Cu; C to 2 Cu; C to 1 Cu (×4)", 0.14]], "structure_Å": "C1 0.00 0.00 1.41; C2 0.94 -0.10 2.26; C3 2.02 -0.06 3.13; H4 2.10 0.84 3.75; C5 3.05 -0.98 3.18; H6 3.95 -0.67 3.73; C7 3.09 -2.30 2.68; H8 4.05 -2.83 2.76; C9 1.98 -3.08 2.29; H10 0.98 -2.64 2.37; C11 2.05 -4.52 2.25; H12 3.05 -4.97 2.35; C13 0.94 -5.37 2.27; H14 1.08 -6.42 2.52; H15 -0.05 -4.96 2.47; Cu(s) 1.30 -0.70 -0.03; Cu(s) -0.02 1.54 0.06; Cu(s) -1.31 -0.69 0.14; Cu(s) 2.56 -2.88 0.12; Cu(s) 1.25 -5.14 0.15"}, "run_times": ["a search for a fragment's poses with the learned potential PET-MAD (79 atoms): 617 s on 16 vCPUs (Intel Xeon).", "relaxations with a learned potential, and not DFT (79 atoms): 22 s on one shared H100.", "rev-vdW-DF2 relaxation of a slab, 6 runs (64 to 79 atoms): 33 to 890 s each on 16 vCPUs (AMD EPYC, Intel Xeon).", "rev-vdW-DF2 single point on a slab, with a search for lower electronic states, 3 runs (64 to 79 atoms): 61 to 860 s each on 16 vCPUs (AMD EPYC, Intel Xeon).", "r²SCAN+rVV10 single point on a slab, with a search for lower electronic states, 2 runs (64 to 79 atoms): 156 to 314 s each on 16 vCPUs (AMD EPYC).", "optB88-vdW single point on a slab, with a search for lower electronic states, 2 runs (64 to 79 atoms): 51 to 175 s each on 16 vCPUs (AMD EPYC, Intel Xeon).", "RPBE single point on a slab, with a search for lower electronic states, 2 runs (64 to 79 atoms): 42 to 67 s each on 16 vCPUs (AMD EPYC, Intel Xeon).", "rev-vdW-DF2 force constants of an adsorbate by finite differences in the DFT code, 3 runs (79 atoms): 348 to 1,277 s each on 16 vCPUs (AMD EPYC, Intel Xeon)."]}